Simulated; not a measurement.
{"formula": "Pb3Bi2S6", "space_group": "Cmcm", "property": "the elastic constants, and the bulk, shear and Young's moduli", "method": {"name": "small strains, starting from the crystal as relaxed in optB86b-vdW", "program": "VASP 6.6.1", "run_in": "optB86b-vdW", "as_run": ["VASP strained the relaxed crystal, in optB86b-vdW."], "in_general": "The cell is strained slightly along each independent direction, its atoms are relaxed, and the elastic constants are read from the stresses, in the ground state's own method and magnetic order. The moduli are Hill's means for a dense polycrystal at 0 K. They say how a perfect crystal gives at first, and nothing of when it yields or breaks. Our DFT code, VASP or ABINIT gives the forces and stresses, and our own scripts fit the constants to them. Outside our DFT code they also relax the atoms, and they correct VASP's stress for its cutoff.", "caveats": ["The real crystal has Pb and Bi mixed almost equally on two sites. This is an ordered model of it, with Bi on the one that it seems to prefer."]}, "notes": ["VASP strained the relaxed crystal, in optB86b-vdW."], "caution": "Some of these results are doubtful; see the notes after them.", "values": {"bulk_modulus_in_GPa": 54, "shear_modulus_in_GPa": 18, "Young's_modulus_in_GPa": 49}, "structure": {"cell": {"a": 4.096, "b": 13.455, "c": 20.709}, "sites": [["Pb", "4c", 0, 0.1784, 0.25], ["Bi", "8f", 0, 0.0842, 0.6337], ["Pb", "8f", 0, 0.3571, 0.5457], ["S", "4a", 0, 0, 0], ["S", "4c", 0, 0.8262, 0.25], ["S", "8f", 0, 0.275, 0.1027], ["S", "8f", 0, 0.45, 0.6653]], "relaxed_in": "optB86b-vdW", "starting_structure": "a guess, made by exchanging Pb and Bi on two sites of an entry of the Crystallography Open Database"}, "notes_on_the_results": {"notes": ["Elastic constants in GPa (atoms relaxed under strains of about 1%, x along a and y in the plane of a and b): C₁₁ = 95.2, C₁₂ = 42.0, C₁₃ = 32.5, C₂₂ = 73.0, C₂₃ = 39.0, C₃₃ = 92.9, C₄₄ = 5.0, C₅₅ = 19.7, C₆₆ = 39.5.", "A polycrystal, by Hill's mean: bulk modulus 54.1 GPa, shear modulus 18.2 GPa, Young's modulus 49.2 GPa, Poisson's ratio 0.35. The crystal is so anisotropic that the mean is only a rough guide, since Reuss's and Voigt's bounds put the shear modulus between 13.8 and 22.7 GPa."]}, "run_times": {"this_calculation": ["The learned potential PET-OMat, finite-difference Hessian to precondition DFT's relaxation, 7 runs (22 atoms): 13 to 15 s each on 4 vCPUs (AMD EPYC), summing to 97 s.", "VASP, optB86b-vdW relaxation in a fixed cell for the elastic constants, 7 runs (22 atoms, 90 k-points): from 8.7 min (2 steps) to 31 min (4 steps) on 32 vCPUs (AMD EPYC), summing to 2.4 h.", "VASP, optB86b-vdW single point for the elastic constants (22 atoms, 90 k-points): 5.6 min on 32 vCPUs (AMD EPYC).", "Together these used 78 vCPU-hours."]}}